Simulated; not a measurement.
{"subject": "A step of wet etching: the Sc–O bond of ScF₂(H₂O)–OSc(OH)₂(H₂O), attacked in water by H₂O₂, keeping its O–O bond, with 3 further water molecules", "context": "The cluster is a free molecule that stands for one site of Sc₂O₃, with no lattice to hold it. A metal starts with at most four neighbours here, fewer than it has in many solids, and so may react far more easily than its film. Its levels include its uptake of water, which is taken to be fast, so they aren't like for like with a nonmetal's. It can take up only the case's own few waters, which it shares with any second metal, so it may still have too few. The etchant is met in peroxide baths. Clusters and etchants are crossed systematically, so this needn't be a workable etch, and one step's rate isn't a film's etch rate.", "cluster_smiles": "[OH][Sc]([OH])(<-[OH2])[O:2][Sc:1](<-[OH2])([F])[F]", "etchant_smiles": "[OH:3]O", "numbered_atoms": "1 is the centre, 2 leaves it, and 3 or an atom like it attacks. Protons on N, O, S and halogens are free to move, so the names are of the starting forms.", "total_charge": 0, "method": {"search": "A learned potential (OrbMol-v2), with a correction for the solvent that we fitted to DFT, searched at random for the complexes, intermediates and saddles, with protons passing directly or by way of the other molecules. It kept only paths on which the named etchant breaks the named bond, though a water may bind the centre too, and which leave the cluster's other bonds whole. So an attack by another of the molecules, on another bond or on a capping group may be faster. It also left out structures with a further bridge to a metal, which can be much lower. Most of that search ran on a quicker network that we taught to copy the potential, which then refined the lowest. A second search tried more of the waters on each metal, and other ways of sharing them and their protons, at the minima and saddles of the likelier paths, and a third did so again at those that then seemed to decide the barrier. DFT converged those that seemed clearly lower, and ωB97M-V chose among them. B3LYP-D4 binds each of a metal's ligands about 10 kJ/mol more weakly than ωB97M-V. That, and its liking for H₃O⁺, were then allowed for in choosing those forms, the paths and the side wells. All structures are closed shells, so no path by way of radicals, or of the solid's own electrons and holes, was searched.", "structures_and_vibrations": "B3LYP-D4 in PySCF, in a C-PCM continuum of water with SMD's radii (but at least 2 Å for metals), then converged the lowest candidates, followed each saddle downhill to both its ends by relaxations in short steps, and gave the vibrations, by differences of its forces. Its basis is def2-SVP on H to F, and def2-TZVP on heavier atoms without the main groups' f functions, with diffuse functions on N, chalcogens and halogens. Every structure, vibration and energy here is from DFT or beyond. ", "energies": "Final energies are single points by PySCF, in the def2-TZVPD basis with density fitting, in SMD's continuum of water at 25 °C, with SMD18's radii for Br and I and at least 2 Å for each metal. Elements past Kr have def2's scalar-relativistic core potentials, and there is no other relativity, no spin–orbit coupling and no counterpoise correction. The second continuum is C-PCM, with 1.2 times the van der Waals radii (1.32 Å for H, and at least 2.4 Å for metals) and no surface tensions. The values in a vacuum are on the same structures. There most ions with two or more negative charges don't bind their last electrons, which only the basis holds in. CCSD(T) is a composite estimate of its basis limit in a vacuum, with ωB97M-V's solvation energy added: Hartree–Fock in quadruple zeta, MP2's correlation extrapolated from triple and quadruple zeta (both by PySCF), and Psi4's DLPNO-CCSD(T) less its local MP2 in triple zeta, with its normal cut-offs, but for a tight one on pairs and looser ones on triples. The bases are jun-cc-pV(n+d)Z for H, B to F and Al to Cl, cc-pwCVnZ for the d block, and aug-cc-pwCVnZ less its highest diffuse shell for the heavier p block, with core potentials from Cu on. The d block's outer cores and the heavier p block's d shells are correlated, and other cores are frozen. On 14 small reactions of ours, the local approximation was 0.014 eV (0.6% of their mean size) from canonical CCSD(T) on average, and at most 0.04 eV (3%), and bound every complex a little too weakly.", "charges_and_bond_orders": "Charges, Wiberg's bond orders (both in intrinsic atomic orbitals) and frontier levels are ωB97M-V's in SMD. Atoms are numbered by their lines in that point's own structure, and angles are in degrees.", "free_energies": "A free energy adds to each method's energy the zero-point and thermal terms of a rigid rotor and harmonic oscillator, with Grimme's free-rotor entropy for soft modes, at 1 mol/L. Each state is the lowest arrangement that was found for it, with no symmetry number or entropy of conformers, so values are for one bond. Changes of conformer and of hydrogen bonds, the moves of protons away from an intermediate's centre or within the reactants' and products' complexes, and a metal's uptake of water are all taken to be fast.", "barriers_and_rates": "The barrier is the largest rise in free energy along the path, from the separate reactants, their complex, or any intermediate that is reached before that rise's top. B3LYP-D4, with estimated thermal terms, judges which minima off the path are so reached. But where such a minimum seemed deep enough to raise the barrier, and its way in lay within about 30 kJ/mol of that top, ωB97M-V at 25 °C settles it for all methods. Every method's barrier is along the path that is lowest by ωB97M-V, which needn't be its own lowest. Rates are Eyring's, with no tunnelling or recrossing. The continuum is that of pure water at 25 °C at every temperature, which is a rough stand-in for a hot or concentrated bath, and its own entropy is counted in the energy. Bringing molecules together costs a gas's entropy here, so a barrier from the separate reactants probably grows too fast with temperature, by roughly 15 kJ/mol in 100 K, and these rates give no reliable activation energy."}, "known_errors": "These calculations missed their check against measurements, in every method. On 31 measured rates of molecules in water, ωB97M-V's barriers are 13 kJ/mol (17%) off on average, which is over a hundredfold in rate. It orders 49 of 53 clearly different pairs of molecules' rates rightly, but its differences are about as far off as the measured ones are large. Against 19 etch rates of Si, Ge and their compounds, each taken as one site's barrier, it's 27 kJ/mol (30%) off, and orders only 16 of 21 clear pairs rightly, so it doesn't predict selectivities. Its 22 activation energies are 30 kJ/mol (51%) too low on average. No molecule tested an oxidation, fluoride's attack on Si, or any bond of Si or Ge but Si–O, and nothing tested HfO₂, ZrO₂, a low-k film or any III–V compound but AlN. For metals, ωB97M-V's barriers are 15 kJ/mol (29%) too low on average for eight exchanges on dissolved Al and Ga. Against nine etch rates of metals' oxides they are 44 (54%) too low, and order only 8 of 14 clear pairs rightly. In our own tests, three new searches in place of the one, with an earlier and less thorough way of following them up, moved 102 barriers by 4 kJ/mol (6%) on average, 13 of them by over 10, and by at most 26. Converging and vibrating the structures again in a triple-zeta basis on every atom moved 21 smaller cases' barriers by 1.2 kJ/mol (1.4%) on average, and by at most 4. The forces leave out the grid's response. Adding it, on a finer grid, moved 34 structures' free energies by 0.3 kJ/mol on average (0.4% of a typical barrier), and by at most 3.", "separate_reactants": {"about": "The zero of every level is the cluster alone at 1 mol/L, and the etchant together with its waters at 1 mol/L, each in the continuum. The cluster's form has OH(Sc) and OH(Sc)(Sc) in place of the named form's O(Sc)(Sc) and OH₂(Sc), since none was found that is clearly lower by ωB97M-V. Its metal has taken up no more water there, so the other levels include any that it then binds.", "cluster": {"centre": "Sc6", "centre's_charge": 1.57, "centre's_neighbours": [{"atoms": "Sc6–O5", "group": "OH(Sc), which leaves", "length_ang": 2.05, "bond_order": 0.5, "charge": -0.85, "hydrogen_bonds_accepted": 0}, {"atoms": "Sc6–O7", "group": "OH", "length_ang": 1.986, "bond_order": 0.64, "charge": -0.88, "hydrogen_bonds_accepted": 1, "angle_from_the_leaving_atom": 102}, {"atoms": "Sc6–F8", "group": "F", "length_ang": 1.91, "bond_order": 0.67, "charge": -0.62, "hydrogen_bonds_accepted": 0, "angle_from_the_leaving_atom": 111}, {"atoms": "Sc6–F9", "group": "F", "length_ang": 1.916, "bond_order": 0.65, "charge": -0.62, "hydrogen_bonds_accepted": 0, "angle_from_the_leaving_atom": 110}], "highest_filled_eV": -11.01, "lowest_empty_eV": 0.459, "imaginary_modes_counted_as_real_per_cm": ["22i"]}, "etchant_with_its_waters": {"molecules": "H₂O₂ + 3 H₂O", "highest_filled_eV": -10.452}}, "mechanism": "binding first: the metal takes a new group, beside its waters or in place of one, and the bond breaks afterwards", "lowest_path_found": [{"point": "the reactants' complex", "molecules": "Sc₂H₁₂O₈F₂ + H₂O₂", "free_energy_at_25_C_kJ_per_mol": {"ωB97M-V": -79.6, "PBE0-D3(BJ)": -61.5, "r²SCAN-D4": -81.9, "LC-ωPBE-D3(BJ)": -67.5, "ωB97M-V in C-PCM": -103.0}, "energy_without_thermal_terms_by_ωB97M-V_kJ_per_mol": -161.3, "centre": "Sc6", "centre's_charge": 1.44, "centre's_neighbours": [{"atoms": "Sc6–O5", "group": "OH(Sc), which leaves", "length_ang": 2.085, "bond_order": 0.49, "charge": -0.84, "hydrogen_bonds_accepted": 0}, {"atoms": "Sc6–O4", "group": "OH₂", "length_ang": 2.243, "bond_order": 0.3, "charge": -0.7, "hydrogen_bonds_accepted": 0, "angle_from_the_leaving_atom": 173}, {"atoms": "Sc6–O7", "group": "OH₂", "length_ang": 2.227, "bond_order": 0.29, "charge": -0.74, "hydrogen_bonds_accepted": 0, "angle_from_the_leaving_atom": 95}, {"atoms": "Sc6–F8", "group": "F", "length_ang": 1.926, "bond_order": 0.66, "charge": -0.61, "hydrogen_bonds_accepted": 0, "angle_from_the_leaving_atom": 100}, {"atoms": "Sc6–F9", "group": "F", "length_ang": 1.979, "bond_order": 0.54, "charge": -0.6, "hydrogen_bonds_accepted": 1, "angle_from_the_leaving_atom": 90}, {"atoms": "Sc6–O12", "group": "OH₂", "length_ang": 2.21, "bond_order": 0.32, "charge": -0.76, "hydrogen_bonds_accepted": 0, "angle_from_the_leaving_atom": 85}]}, {"point": "saddle 1", "what": "Between the two ends of its descents, Sc6–O11 forms.", "unstable_mode_per_cm": "102i", "that_mode_mostly_changes": ["Sc6–O11"], "free_energy_at_25_C_kJ_per_mol": {"ωB97M-V": -60.5, "PBE0-D3(BJ)": -34.4, "r²SCAN-D4": -62.0, "LC-ωPBE-D3(BJ)": -43.5, "ωB97M-V in C-PCM": -86.5}, "energy_without_thermal_terms_by_ωB97M-V_kJ_per_mol": -142.1, "centre": "Sc6", "centre's_charge": 1.44, "centre's_neighbours": [{"atoms": "Sc6–O5", "group": "OH(Sc), which leaves", "length_ang": 2.098, "bond_order": 0.45, "charge": -0.85, "hydrogen_bonds_accepted": 0}, {"atoms": "Sc6–O7", "group": "OH", "length_ang": 2.021, "bond_order": 0.6, "charge": -0.91, "hydrogen_bonds_accepted": 1, "angle_from_the_leaving_atom": 138}, {"atoms": "Sc6–F8", "group": "F", "length_ang": 1.922, "bond_order": 0.67, "charge": -0.61, "hydrogen_bonds_accepted": 0, "angle_from_the_leaving_atom": 112}, {"atoms": "Sc6–F9", "group": "F", "length_ang": 2.005, "bond_order": 0.5, "charge": -0.61, "hydrogen_bonds_accepted": 2, "angle_from_the_leaving_atom": 87}, {"atoms": "Sc6–O11", "group": "OH(O)", "length_ang": 2.844, "bond_order": 0.1, "charge": -0.44, "hydrogen_bonds_accepted": 0, "angle_from_the_leaving_atom": 73}, {"atoms": "Sc6–O12", "group": "OH₂", "length_ang": 2.249, "bond_order": 0.29, "charge": -0.71, "hydrogen_bonds_accepted": 0, "angle_from_the_leaving_atom": 90}]}, {"point": "intermediate 1", "what": "an intermediate with the bond whole, and a new group other than water on the metal", "molecules": "Sc₂H₁₄O₁₀F₂", "free_energy_at_25_C_kJ_per_mol": {"ωB97M-V": -89.1, "PBE0-D3(BJ)": -63.0, "r²SCAN-D4": -87.8, "LC-ωPBE-D3(BJ)": -75.3, "ωB97M-V in C-PCM": -120.7}, "energy_without_thermal_terms_by_ωB97M-V_kJ_per_mol": -156.8, "centre": "Sc6", "centre's_charge": 1.4, "centre's_neighbours": [{"atoms": "Sc6–O5", "group": "OH(Sc), which leaves", "length_ang": 2.09, "bond_order": 0.48, "charge": -0.82, "hydrogen_bonds_accepted": 0}, {"atoms": "Sc6–O7", "group": "OH", "length_ang": 2.106, "bond_order": 0.44, "charge": -0.88, "hydrogen_bonds_accepted": 2, "angle_from_the_leaving_atom": 92}, {"atoms": "Sc6–F8", "group": "F", "length_ang": 1.964, "bond_order": 0.59, "charge": -0.65, "hydrogen_bonds_accepted": 0, "angle_from_the_leaving_atom": 95}, {"atoms": "Sc6–F9", "group": "F", "length_ang": 1.94, "bond_order": 0.63, "charge": -0.63, "hydrogen_bonds_accepted": 0, "angle_from_the_leaving_atom": 99}, {"atoms": "Sc6–O11", "group": "OH(O)", "length_ang": 2.329, "bond_order": 0.24, "charge": -0.43, "hydrogen_bonds_accepted": 0, "angle_from_the_leaving_atom": 88}, {"atoms": "Sc6–O12", "group": "OH₂", "length_ang": 2.28, "bond_order": 0.27, "charge": -0.71, "hydrogen_bonds_accepted": 0, "angle_from_the_leaving_atom": 170}]}, {"point": "saddle 2", "what": "Between the two ends of its descents, H28 moves from O11 to O3.", "unstable_mode_per_cm": "544i", "that_mode_mostly_changes": ["O11–H28", "O3–H28"], "free_energy_at_25_C_kJ_per_mol": {"ωB97M-V": -91.3, "PBE0-D3(BJ)": -66.8, "r²SCAN-D4": -95.5, "LC-ωPBE-D3(BJ)": -78.3, "ωB97M-V in C-PCM": -120.7}, "energy_without_thermal_terms_by_ωB97M-V_kJ_per_mol": -151.2, "note": "By ωB97M-V, with the thermal terms, it lies under a neighbouring minimum, and so is no barrier from that side.", "centre": "Sc6", "centre's_charge": 1.39, "centre's_neighbours": [{"atoms": "Sc6–O5", "group": "OH(Sc), which leaves", "length_ang": 2.103, "bond_order": 0.47, "charge": -0.82, "hydrogen_bonds_accepted": 0}, {"atoms": "Sc6–O7", "group": "OH₂", "length_ang": 2.282, "bond_order": 0.28, "charge": -0.71, "hydrogen_bonds_accepted": 0, "angle_from_the_leaving_atom": 175}, {"atoms": "Sc6–F8", "group": "F", "length_ang": 1.953, "bond_order": 0.61, "charge": -0.64, "hydrogen_bonds_accepted": 0, "angle_from_the_leaving_atom": 98}, {"atoms": "Sc6–F9", "group": "F", "length_ang": 2.016, "bond_order": 0.49, "charge": -0.64, "hydrogen_bonds_accepted": 1, "angle_from_the_leaving_atom": 93}, {"atoms": "Sc6–O11", "group": "O(O)", "length_ang": 2.241, "bond_order": 0.3, "charge": -0.49, "hydrogen_bonds_accepted": 1, "angle_from_the_leaving_atom": 91}, {"atoms": "Sc6–O12", "group": "OH", "length_ang": 2.06, "bond_order": 0.53, "charge": -0.9, "hydrogen_bonds_accepted": 1, "angle_from_the_leaving_atom": 90}], "other_changing_bonds": [{"atoms": "O3–H28", "length_ang": 1.188, "bond_order": 0.43}, {"atoms": "O11–H28", "length_ang": 1.225, "bond_order": 0.39}]}, {"point": "intermediate 2", "what": "an intermediate with the bond whole, and a new group other than water on the metal", "molecules": "Sc₂H₁₂O₉F₂ + H₂O", "free_energy_at_25_C_kJ_per_mol": {"ωB97M-V": -97.6, "PBE0-D3(BJ)": -74.8, "r²SCAN-D4": -101.7, "LC-ωPBE-D3(BJ)": -80.9, "ωB97M-V in C-PCM": -126.3}, "energy_without_thermal_terms_by_ωB97M-V_kJ_per_mol": -173.3, "centre": "Sc6", "centre's_charge": 1.43, "centre's_neighbours": [{"atoms": "Sc6–O5", "group": "OH(Sc), which leaves", "length_ang": 2.093, "bond_order": 0.48, "charge": -0.82, "hydrogen_bonds_accepted": 0}, {"atoms": "Sc6–F8", "group": "F", "length_ang": 1.973, "bond_order": 0.54, "charge": -0.61, "hydrogen_bonds_accepted": 1, "angle_from_the_leaving_atom": 93}, {"atoms": "Sc6–F9", "group": "F", "length_ang": 1.953, "bond_order": 0.61, "charge": -0.64, "hydrogen_bonds_accepted": 0, "angle_from_the_leaving_atom": 95}, {"atoms": "Sc6–O10", "group": "O(O)", "length_ang": 2.076, "bond_order": 0.43, "charge": -0.56, "hydrogen_bonds_accepted": 1, "angle_from_the_leaving_atom": 98}, {"atoms": "Sc6–O11", "group": "OH(O)", "length_ang": 2.189, "bond_order": 0.29, "charge": -0.45, "hydrogen_bonds_accepted": 0, "angle_from_the_leaving_atom": 88}, {"atoms": "Sc6–O14", "group": "OH₂", "length_ang": 2.268, "bond_order": 0.29, "charge": -0.7, "hydrogen_bonds_accepted": 0, "angle_from_the_leaving_atom": 176}]}, {"point": "saddle 3", "what": "Between the two ends of its descents, Sc6–O11 goes from 2.20 to 2.08 Å and H28 moves from O11 to O4.", "unstable_mode_per_cm": "563i", "that_mode_mostly_changes": ["O4–H28", "O11–H28"], "free_energy_at_25_C_kJ_per_mol": {"ωB97M-V": -98.5, "PBE0-D3(BJ)": -79.9, "r²SCAN-D4": -109.8, "LC-ωPBE-D3(BJ)": -85.6, "ωB97M-V in C-PCM": -125.6}, "energy_without_thermal_terms_by_ωB97M-V_kJ_per_mol": -161.6, "note": "By ωB97M-V, with the thermal terms, it lies under a neighbouring minimum, and so is no barrier from that side.", "centre": "Sc6", "centre's_charge": 1.42, "centre's_neighbours": [{"atoms": "Sc6–O5", "group": "OH(Sc), which leaves", "length_ang": 2.104, "bond_order": 0.46, "charge": -0.82, "hydrogen_bonds_accepted": 0}, {"atoms": "Sc6–F8", "group": "F", "length_ang": 1.948, "bond_order": 0.61, "charge": -0.64, "hydrogen_bonds_accepted": 0, "angle_from_the_leaving_atom": 96}, {"atoms": "Sc6–F9", "group": "F", "length_ang": 1.992, "bond_order": 0.51, "charge": -0.63, "hydrogen_bonds_accepted": 1, "angle_from_the_leaving_atom": 91}, {"atoms": "Sc6–O10", "group": "O(O)", "length_ang": 2.059, "bond_order": 0.46, "charge": -0.56, "hydrogen_bonds_accepted": 1, "angle_from_the_leaving_atom": 92}, {"atoms": "Sc6–O11", "group": "OH(O)", "length_ang": 2.148, "bond_order": 0.33, "charge": -0.5, "hydrogen_bonds_accepted": 0, "angle_from_the_leaving_atom": 95}, {"atoms": "Sc6–O12", "group": "OH₂", "length_ang": 2.277, "bond_order": 0.28, "charge": -0.71, "hydrogen_bonds_accepted": 0, "angle_from_the_leaving_atom": 177}], "other_changing_bonds": [{"atoms": "O4–H28", "length_ang": 1.246, "bond_order": 0.38}, {"atoms": "O11–H28", "length_ang": 1.175, "bond_order": 0.45}]}, {"point": "intermediate 3", "what": "an intermediate with the bond whole, and a new group other than water on the metal", "molecules": "Sc₂H₁₂O₉F₂ + H₂O", "free_energy_at_25_C_kJ_per_mol": {"ωB97M-V": -93.2, "PBE0-D3(BJ)": -73.9, "r²SCAN-D4": -102.7, "LC-ωPBE-D3(BJ)": -79.6, "ωB97M-V in C-PCM": -116.0}, "energy_without_thermal_terms_by_ωB97M-V_kJ_per_mol": -166.4, "centre": "Sc6", "centre's_charge": 1.4, "centre's_neighbours": [{"atoms": "Sc6–O5", "group": "OH(Sc), which leaves", "length_ang": 2.119, "bond_order": 0.44, "charge": -0.82, "hydrogen_bonds_accepted": 0}, {"atoms": "Sc6–F8", "group": "F", "length_ang": 2.002, "bond_order": 0.49, "charge": -0.63, "hydrogen_bonds_accepted": 1, "angle_from_the_leaving_atom": 91}, {"atoms": "Sc6–F9", "group": "F", "length_ang": 1.966, "bond_order": 0.59, "charge": -0.65, "hydrogen_bonds_accepted": 0, "angle_from_the_leaving_atom": 94}, {"atoms": "Sc6–O10", "group": "O(O)", "length_ang": 2.063, "bond_order": 0.45, "charge": -0.57, "hydrogen_bonds_accepted": 1, "angle_from_the_leaving_atom": 92}, {"atoms": "Sc6–O11", "group": "O(O)", "length_ang": 2.077, "bond_order": 0.43, "charge": -0.58, "hydrogen_bonds_accepted": 1, "angle_from_the_leaving_atom": 99}, {"atoms": "Sc6–O12", "group": "OH₂", "length_ang": 2.286, "bond_order": 0.28, "charge": -0.71, "hydrogen_bonds_accepted": 0, "angle_from_the_leaving_atom": 175}]}, {"point": "saddle 4", "what": "Between the two ends of its descents, Sc6–O5 breaks.", "unstable_mode_per_cm": "94i", "that_mode_mostly_changes": ["O5–Sc6"], "free_energy_at_25_C_kJ_per_mol": {"ωB97M-V": -48.0, "PBE0-D3(BJ)": -38.3, "r²SCAN-D4": -65.3, "LC-ωPBE-D3(BJ)": -37.4, "ωB97M-V in C-PCM": -71.0}, "energy_without_thermal_terms_by_ωB97M-V_kJ_per_mol": -129.4, "centre": "Sc6", "centre's_charge": 1.46, "centre's_neighbours": [{"atoms": "Sc6–O5", "group": "OH(Sc), which leaves", "length_ang": 3.039, "bond_order": 0.07, "charge": -0.84, "hydrogen_bonds_accepted": 1}, {"atoms": "Sc6–F8", "group": "F", "length_ang": 1.978, "bond_order": 0.53, "charge": -0.61, "hydrogen_bonds_accepted": 1, "angle_from_the_leaving_atom": 75}, {"atoms": "Sc6–F9", "group": "F", "length_ang": 1.921, "bond_order": 0.68, "charge": -0.61, "hydrogen_bonds_accepted": 0, "angle_from_the_leaving_atom": 155}, {"atoms": "Sc6–O10", "group": "O(O)", "length_ang": 2.042, "bond_order": 0.47, "charge": -0.56, "hydrogen_bonds_accepted": 1, "angle_from_the_leaving_atom": 84}, {"atoms": "Sc6–O11", "group": "O(O)", "length_ang": 2.021, "bond_order": 0.52, "charge": -0.57, "hydrogen_bonds_accepted": 1, "angle_from_the_leaving_atom": 95}, {"atoms": "Sc6–O12", "group": "OH₂", "length_ang": 2.179, "bond_order": 0.32, "charge": -0.77, "hydrogen_bonds_accepted": 0, "angle_from_the_leaving_atom": 54}]}, {"point": "the products' complex", "molecules": "ScH₉O₆ + ScH₅O₄F₂", "free_energy_at_25_C_kJ_per_mol": {"ωB97M-V": -69.9, "PBE0-D3(BJ)": -51.7, "r²SCAN-D4": -78.6, "LC-ωPBE-D3(BJ)": -57.4, "ωB97M-V in C-PCM": -99.1}, "energy_without_thermal_terms_by_ωB97M-V_kJ_per_mol": -128.8, "centre": "Sc6", "centre's_charge": 1.45, "centre's_neighbours": [{"atoms": "Sc6–O5", "group": "OH(Sc), which leaves", "length_ang": 4.142, "bond_order": 0, "charge": -0.86, "hydrogen_bonds_accepted": 1}, {"atoms": "Sc6–F8", "group": "F", "length_ang": 1.939, "bond_order": 0.63, "charge": -0.64, "hydrogen_bonds_accepted": 0}, {"atoms": "Sc6–F9", "group": "F", "length_ang": 1.946, "bond_order": 0.59, "charge": -0.65, "hydrogen_bonds_accepted": 0}, {"atoms": "Sc6–O10", "group": "O(O)", "length_ang": 2.057, "bond_order": 0.46, "charge": -0.55, "hydrogen_bonds_accepted": 1}, {"atoms": "Sc6–O11", "group": "OH(O)", "length_ang": 2.2, "bond_order": 0.28, "charge": -0.45, "hydrogen_bonds_accepted": 0}, {"atoms": "Sc6–O12", "group": "OH₂", "length_ang": 2.154, "bond_order": 0.39, "charge": -0.74, "hydrogen_bonds_accepted": 0}, {"atoms": "Sc6–O13", "group": "OH₂", "length_ang": 2.257, "bond_order": 0.29, "charge": -0.7, "hydrogen_bonds_accepted": 0}], "imaginary_modes_counted_as_real_per_cm": ["13i"]}], "barrier": {"at_25_C_kJ_per_mol": {"ωB97M-V": 49.6, "PBE0-D3(BJ)": 36.6, "r²SCAN-D4": 37.4, "LC-ωPBE-D3(BJ)": 43.4, "ωB97M-V in C-PCM": 55.3}, "range_over_the_methods_kJ_per_mol": 18.7, "that_range_as_percent_of_ωB97M-V's_barrier": 38, "by_ωB97M-V_it_runs": "from intermediate 2 to saddle 4", "its_parts_by_ωB97M-V_kJ_per_mol": {"energy_in_a_vacuum": 78.5, "the_continuum": -34.5, "zero_point_energy": 0.3, "thermal_enthalpy": -5.3, "minus_T_times_entropy": 10.7}, "the_same_rise_by_the_structures'_B3LYP-D4_kJ_per_mol": 38.4}, "rates": [{"celsius": 25, "barrier_by_ωB97M-V_kJ_per_mol": 49.6, "log10_of_the_rate_per_second_with_1_mol_per_L_of_etchant": {"ωB97M-V": 4.1, "PBE0-D3(BJ)": 6.4, "r²SCAN-D4": 6.2, "LC-ωPBE-D3(BJ)": 5.2, "ωB97M-V in C-PCM": 3.1}}, {"celsius": 80, "barrier_by_ωB97M-V_kJ_per_mol": 51.4, "log10_of_the_rate_per_second_with_1_mol_per_L_of_etchant": {"ωB97M-V": 5.3, "PBE0-D3(BJ)": 7.2, "r²SCAN-D4": 7.1, "LC-ωPBE-D3(BJ)": 6.2, "ωB97M-V in C-PCM": 4.4}}], "another_path": {"mechanism": "binding first: the metal takes a new group, beside its waters or in place of one, and the bond breaks afterwards", "points": ["the reactants' complex", "saddle 1", "intermediate 1", "saddle 2", "intermediate 2", {"point": "saddle 5", "what": "Between the two ends of its descents, Sc6–O5 breaks.", "unstable_mode_per_cm": "77i", "that_mode_mostly_changes": ["O5–Sc6"], "free_energy_at_25_C_kJ_per_mol": {"ωB97M-V": -45.1, "PBE0-D3(BJ)": -27.6, "r²SCAN-D4": -52.6, "LC-ωPBE-D3(BJ)": -34.8, "ωB97M-V in C-PCM": -75.3}, "energy_without_thermal_terms_by_ωB97M-V_kJ_per_mol": -115.2, "centre": "Sc6", "centre's_charge": 1.45, "centre's_neighbours": [{"atoms": "Sc6–O5", "group": "OH(Sc), which leaves", "length_ang": 3.082, "bond_order": 0.07, "charge": -0.84, "hydrogen_bonds_accepted": 1}, {"atoms": "Sc6–O7", "group": "OH", "length_ang": 2.043, "bond_order": 0.54, "charge": -0.87, "hydrogen_bonds_accepted": 2, "angle_from_the_leaving_atom": 87}, {"atoms": "Sc6–F8", "group": "F", "length_ang": 1.921, "bond_order": 0.68, "charge": -0.61, "hydrogen_bonds_accepted": 0, "angle_from_the_leaving_atom": 165}, {"atoms": "Sc6–F9", "group": "F", "length_ang": 1.954, "bond_order": 0.6, "charge": -0.65, "hydrogen_bonds_accepted": 0, "angle_from_the_leaving_atom": 76}, {"atoms": "Sc6–O11", "group": "O(O)", "length_ang": 2.136, "bond_order": 0.41, "charge": -0.55, "hydrogen_bonds_accepted": 1, "angle_from_the_leaving_atom": 83}, {"atoms": "Sc6–O12", "group": "OH₂", "length_ang": 2.205, "bond_order": 0.32, "charge": -0.75, "hydrogen_bonds_accepted": 0, "angle_from_the_leaving_atom": 54}]}, "the products' complex"], "barrier_at_25_C_kJ_per_mol": {"ωB97M-V": 52.5, "PBE0-D3(BJ)": 47.3, "r²SCAN-D4": 50.1, "LC-ωPBE-D3(BJ)": 46.1, "ωB97M-V in C-PCM": 50.9}}, "net_reaction": {"about": "That bond's reaction with the neutral reagent, between separate molecules in the continuum with no explicit water, each at 1 mol/L but for water, which is pure. The form of [OH][Sc]([OH])(<-[OH2])[O][Sc](<-[OH2])([F])[F] that is used has OH(Sc) and OH(Sc)(Sc) in place of the named form's O(Sc)(Sc) and OH₂(Sc), since none was found that is clearly lower by ωB97M-V. Against eight measured equilibria, ωB97M-V's net reactions are 28 kJ/mol (109%) too favourable for the four in which HF replaces a borate's OH, and 6 (47%) off on average for the rest.", "smiles": "OO + [OH][Sc]([OH])(<-[OH2])[O][Sc](<-[OH2])([F])[F] >> O[O][Sc](<-[OH2])([F])[F] + [OH][Sc]([OH])([OH])<-[OH2]", "free_energy_at_25_C_kJ_per_mol": {"ωB97M-V": 20.6, "PBE0-D3(BJ)": 27.6, "r²SCAN-D4": 16.2, "LC-ωPBE-D3(BJ)": 27.8, "CCSD(T)": 21.1, "ωB97M-V in C-PCM": 24.1}, "energy_without_thermal_terms_by_ωB97M-V_kJ_per_mol": 31.8}, "other_saddles_or_held_points": {"about": "These are the structures' own B3LYP-D4 energies, with no thermal terms, above the reactants' complex. None is on the paths above.", "list": [{"between": ["the products' complex", "an intermediate with the bond whole, and a new group other than water on the metal"], "is_a_saddle": true, "energy_kJ_per_mol": 31.1, "changing_bonds_ang": ["O–Sc 2.83"]}, {"between": ["the reactants' complex", "intermediate 2"], "is_a_saddle": true, "energy_kJ_per_mol": 33.3, "changing_bonds_ang": ["Sc–O 3.02"]}, {"between": ["intermediate 2", "an intermediate with the bond whole, and a new group other than water on the metal"], "is_a_saddle": true, "energy_kJ_per_mol": 39.3, "changing_bonds_ang": ["O–H 1.17", "O–H 1.03", "O–H 1.52", "O–H 1.26"]}, {"between": ["the products' complex", "intermediate 1"], "is_a_saddle": true, "energy_kJ_per_mol": 49.5, "changing_bonds_ang": ["O–H 1.36", "O–Sc 2.98", "O–H 1.10"]}]}, "starts_in_the_search": 11213, "series": ["MF₂(H₂O)–OM(OH)₂(H₂O), in which what changes is the element M", "ScF₂(H₂O)–OSc(OH)₂(H₂O) with each etchant"], "structures_ang": {"the separate cluster": ["O -2.008 0.339 -2.004", "Sc -0.599 0.959 -0.834", "O 1.250 0.039 -1.333", "O -0.438 2.875 -0.749", "O -0.842 0.148 1.045", "Sc 0.300 -1.322 1.904", "O 1.588 -1.745 0.453", "F -0.769 -2.823 2.409", "F 1.218 -0.633 3.437", "H -2.518 0.845 -2.651", "H 2.047 0.574 -1.476", "H -1.556 0.522 1.587", "H -0.898 3.576 -1.231", "H 1.487 -0.715 -0.670", "H 1.738 -2.640 0.113"], "the reactants' complex": ["O 1.677 -2.063 -0.220", "Sc 0.528 -1.048 -1.554", "O 1.371 0.796 -1.346", "O -0.302 0.820 3.746", "O -1.011 -0.949 -0.129", "Sc -0.808 -0.073 1.752", "O 1.044 1.053 1.237", "F -2.197 -1.016 2.696", "F -1.831 1.505 1.136", "O -1.603 2.160 -1.398", "O -0.326 2.828 -1.438", "O 0.695 -1.654 2.107", "O -1.140 -0.119 -2.798", "O 0.952 -2.130 -3.148", "H 2.060 -2.933 -0.400", "H 0.334 2.063 -1.452", "H 0.192 1.655 3.800", "H -0.977 0.860 4.443", "H 1.846 0.793 1.715", "H 1.276 1.014 0.255", "H -1.716 1.932 -0.433", "H -1.413 0.734 -2.372", "H -1.892 -0.803 -0.506", "H 0.354 -2.481 2.481", "H 1.142 -1.901 1.211", "H -0.931 0.091 -3.721", "H 0.431 -2.147 -3.963", "H 2.244 1.016 -1.701"], "saddle 1": ["O 1.702 -1.023 -1.222", "Sc 0.191 0.258 -1.645", "O 1.401 1.812 -2.714", "O -1.343 1.918 -1.364", "O -1.189 -0.719 -0.391", "Sc -1.370 -0.418 1.677", "O -0.141 -0.124 3.255", "F -3.196 -0.562 2.258", "F -1.471 1.542 1.267", "O 1.998 -0.567 1.923", "O 1.195 -1.571 1.250", "O -1.296 -2.643 1.992", "O 1.136 1.396 0.125", "O -0.433 -0.383 -3.381", "H -1.980 -3.223 1.620", "H 1.422 -1.411 0.266", "H -1.079 2.818 -1.608", "H -1.567 1.949 -0.402", "H 1.735 2.577 -2.219", "H -0.233 0.677 3.789", "H 1.298 -0.267 2.600", "H 0.437 1.810 0.666", "H -1.277 -1.655 -0.628", "H -0.439 -3.032 1.748", "H 1.843 -1.796 -1.786", "H 1.607 0.801 0.756", "H -0.048 -0.315 -4.264", "H 1.099 2.153 -3.571"], "intermediate 1": ["O 0.450 -0.031 1.863", "Sc 1.647 0.580 0.090", "O 0.298 2.006 -0.422", "O 3.086 -0.979 0.930", "O 0.627 -0.936 -0.918", "Sc -1.404 -1.404 -1.068", "O -1.734 -1.024 0.977", "F -1.478 -1.249 -3.024", "F -1.266 -3.335 -0.940", "O -2.700 1.205 0.124", "O -1.859 0.880 -1.006", "O -3.680 -1.511 -1.145", "O 2.575 1.913 1.671", "O 3.115 0.993 -1.160", "H 0.258 0.623 2.552", "H -0.970 1.403 -0.801", "H 3.718 -1.387 0.317", "H 2.708 -1.711 1.444", "H -0.447 -0.448 1.593", "H -2.194 -1.661 1.541", "H -2.490 0.414 0.711", "H 1.996 2.321 2.335", "H 1.187 -1.447 -1.521", "H -4.090 -1.521 -2.025", "H -4.114 -0.784 -0.667", "H 3.147 2.628 1.348", "H 3.080 1.696 -1.823", "H 0.531 2.763 -0.977"], "saddle 2": ["O 2.332 -1.784 1.643", "Sc 0.486 -0.508 1.528", "O -1.038 0.903 1.333", "O 1.310 0.683 3.255", "O -0.094 -1.330 -0.286", "Sc -0.699 -0.385 -2.064", "O -1.450 0.763 -3.888", "F 0.127 -1.636 -3.316", "F -2.507 -1.278 -2.046", "O -3.281 0.869 -0.822", "O -1.860 1.153 -0.920", "O 0.843 0.967 -1.880", "O -0.326 -1.779 2.773", "O 1.852 0.816 0.422", "H 3.208 -1.459 1.381", "H -1.010 1.748 1.804", "H 0.063 -2.492 3.295", "H 0.832 0.674 4.099", "H -0.793 0.998 -4.562", "H -1.933 1.585 -3.701", "H -3.311 -0.029 -1.235", "H 2.473 -2.347 2.420", "H -0.369 -2.257 -0.225", "H 1.499 0.923 -0.555", "H 0.733 1.886 -2.161", "H 1.574 1.605 3.105", "H 2.802 0.640 0.367", "H -1.463 1.070 0.236"], "intermediate 2": ["O -1.204 0.114 -2.182", "Sc -1.410 -0.871 -0.405", "O -1.724 -2.890 -1.356", "O -3.346 -0.834 -0.068", "O -0.800 0.819 0.664", "Sc 0.885 2.029 0.384", "O -1.018 -2.051 1.489", "F 1.890 1.152 1.838", "F 0.000 3.679 0.941", "O 1.660 1.048 -1.273", "O 0.553 1.883 -1.774", "O 0.766 -1.404 -0.766", "O 1.576 -1.484 1.912", "O 2.622 3.451 0.059", "H -1.997 0.472 -2.605", "H -1.065 -3.206 -1.995", "H -1.626 -1.882 2.224", "H -3.840 -0.149 0.402", "H 3.284 3.244 -0.619", "H -0.102 -1.892 1.835", "H 2.221 -1.931 2.480", "H 1.754 -0.514 1.983", "H -1.149 0.850 1.568", "H 1.168 -0.533 -1.055", "H 1.229 -1.614 0.073", "H -2.591 -3.080 -1.750", "H 2.459 4.405 -0.004", "H -0.198 1.188 -2.001"], "saddle 3": ["O -2.319 -1.228 -0.382", "Sc -1.220 0.036 1.043", "O -1.914 -1.301 2.704", "O 0.403 -1.329 1.062", "O -0.507 0.987 -0.658", "Sc 1.464 1.160 -1.373", "O -2.742 1.170 1.551", "F 1.296 2.998 -1.999", "F 1.116 -0.196 -2.789", "O 2.216 1.191 0.544", "O 2.297 -0.206 0.061", "O 3.562 1.292 -2.248", "O -0.834 -1.952 -2.453", "O 0.210 1.256 2.198", "H -2.793 -2.006 -0.049", "H -2.546 -0.995 3.373", "H -3.248 1.256 2.368", "H 0.660 -1.767 1.885", "H 1.052 1.287 1.627", "H -1.352 -1.965 3.133", "H -1.320 -2.006 -3.290", "H -0.114 -1.290 -2.608", "H -1.175 1.109 -1.350", "H 4.155 0.543 -2.076", "H 4.080 2.085 -2.034", "H -1.789 -1.528 -1.181", "H -0.050 2.176 2.361", "H 1.411 -0.778 0.580"], "intermediate 3": ["O 0.092 1.577 1.918", "Sc 1.443 0.369 0.732", "O 0.307 1.428 -0.866", "O 2.684 -0.156 2.134", "O 0.046 -1.148 0.806", "Sc -2.019 -1.068 0.339", "O 2.351 -0.751 -0.916", "F -1.680 -1.909 -1.446", "F -2.541 -2.358 1.727", "O -2.198 0.810 1.176", "O -2.127 0.903 -0.309", "O -4.244 -1.191 -0.173", "O 0.577 -1.474 -2.735", "O 2.840 2.057 0.275", "H 2.527 2.846 -0.194", "H -0.698 1.267 -0.691", "H 3.154 -0.417 -1.344", "H 3.485 0.231 2.509", "H 0.176 1.502 2.881", "H 1.713 -1.015 -1.648", "H -0.889 1.307 1.675", "H 0.398 -0.778 -3.386", "H 0.416 -2.043 0.758", "H -4.616 -0.454 -0.683", "H -4.868 -1.349 0.553", "H -0.287 -1.627 -2.271", "H 3.481 2.363 0.936", "H 0.479 1.080 -1.755"], "saddle 4": ["O -0.058 1.042 2.103", "Sc 1.270 0.202 0.630", "O 0.069 1.520 -0.723", "O 2.657 -0.495 1.827", "O 0.067 -1.426 0.488", "Sc -2.813 -0.627 -0.062", "O 2.221 -0.425 -1.276", "F -2.080 -1.140 -1.826", "F -4.710 -0.913 -0.170", "O -2.454 0.824 1.329", "O -2.451 1.362 -0.057", "O -2.173 -2.213 1.289", "O 0.130 -0.203 -2.927", "O 2.521 2.085 0.561", "H 3.480 2.043 0.702", "H -0.912 1.522 -0.466", "H 1.548 -0.476 -2.006", "H 3.454 -0.034 2.122", "H -1.061 0.959 1.836", "H 2.689 -1.274 -1.268", "H 0.024 0.748 3.023", "H 0.082 -0.188 -3.894", "H 0.287 -2.041 -0.226", "H -2.364 -2.124 2.235", "H -1.172 -2.015 1.148", "H -0.707 -0.621 -2.603", "H 2.378 2.731 -0.149", "H 0.078 1.177 -1.641"], "the products' complex": ["O -3.554 -0.784 0.931", "Sc -1.679 -0.174 0.929", "O -1.288 -1.457 2.794", "O -0.803 -1.634 -0.205", "O -1.645 1.206 -0.564", "Sc 2.112 0.427 -2.124", "O -2.287 1.375 2.500", "F 3.310 1.908 -2.488", "F 1.262 -0.245 -3.740", "O 2.114 -0.175 -0.156", "O 1.583 -1.326 -0.905", "O 0.516 1.809 -1.696", "O 3.934 -0.825 -2.580", "O 0.309 0.649 1.532", "H -4.284 -0.476 1.484", "H -1.866 -2.229 2.907", "H -1.787 2.206 2.525", "H -0.876 -2.547 0.107", "H 0.630 0.496 2.433", "H -3.222 1.631 2.517", "H -2.376 1.230 -1.197", "H -0.386 -1.786 2.933", "H 4.810 -0.474 -2.351", "H -0.392 1.556 -1.241", "H 0.320 2.491 -2.356", "H 3.935 -1.752 -2.292", "H 1.038 0.330 0.907", "H 0.574 -1.429 -0.604"], "saddle 5": ["O 0.066 -0.633 1.875", "Sc 1.489 -0.159 0.319", "O 0.330 1.561 -0.378", "O 2.902 -1.374 0.909", "O 0.445 -1.253 -1.005", "Sc -2.616 -0.947 -0.824", "O -2.378 -0.978 1.205", "F -4.491 -0.782 -1.209", "F -2.337 -2.854 -1.147", "O -2.672 1.627 0.711", "O -2.148 1.119 -0.551", "O -1.382 -0.569 -2.612", "O 2.253 1.381 1.801", "O 2.946 0.701 -1.151", "H 0.095 -0.136 2.707", "H 0.473 2.465 -0.066", "H 2.595 1.191 -1.912", "H 3.857 -1.265 1.008", "H -0.923 -0.785 1.643", "H -2.830 -1.639 1.749", "H -2.672 0.800 1.255", "H 2.080 2.327 1.672", "H 0.602 -2.206 -1.072", "H -0.503 -0.794 -2.136", "H -1.310 0.348 -2.921", "H 3.177 1.316 2.089", "H 3.646 0.127 -1.500", "H -0.695 1.413 -0.458"]}, "run_times": ["search by a learned potential (OrbMol-v2) plus a model of solvation (28 atoms): 973 s on 32 vCPUs (AMD EPYC).", "convergence of saddles, with the descents to their ends, by B3LYP-D4 in C-PCM water, in PySCF, 20 runs (28 atoms): 594 to 1,459 s each on 16 vCPUs (AMD EPYC, Intel Xeon).", "relaxation of the lowest candidates by B3LYP-D4 in C-PCM water, in PySCF, 11 runs (28 atoms): 129 to 1,160 s each on 16 vCPUs (AMD EPYC, Intel Xeon).", "search by a learned potential (OrbMol-v2) plus a model of solvation, 7 runs (13 to 28 atoms): 67 to 2,028 s each on 16 vCPUs (AMD EPYC, Intel Xeon).", "vibrations by B3LYP-D4 in C-PCM water, in PySCF, 11 runs (28 atoms): 659 to 1,385 s each on 32 vCPUs (AMD EPYC, Intel Xeon).", "def2-TZVPD single points in PySCF, in four functionals in SMD water, and in ωB97M-V also in C-PCM and a vacuum, 22 runs (28 atoms): 1,017 to 1,772 s each on 8 vCPUs (AMD EPYC, Intel Xeon).", "relaxation of the lowest candidates by B3LYP-D4 in C-PCM water, in PySCF, 2 runs (15 atoms): 441 to 444 s each on 8 vCPUs (AMD EPYC).", "vibrations by B3LYP-D4 in C-PCM water, in PySCF, 2 runs (15 atoms): 235 to 261 s each on 16 vCPUs (AMD EPYC).", "def2-TZVPD single points in PySCF, in four functionals in SMD water, and in ωB97M-V also in C-PCM and a vacuum, 6 runs (4 to 15 atoms): 22 to 455 s each on 4 vCPUs (AMD EPYC, Intel Xeon).", "relaxation of the lowest candidates by B3LYP-D4 in C-PCM water, in PySCF, 4 runs (4 to 13 atoms): 19 to 212 s each on 4 vCPUs (AMD EPYC).", "vibrations by B3LYP-D4 in C-PCM water, in PySCF, 4 runs (4 to 13 atoms): 13 to 184 s each on 4 vCPUs (AMD EPYC, Intel Xeon).", "search by a learned potential (OrbMol-v2) plus a model of solvation, 3 runs (4 to 10 atoms): 60 to 258 s each on 4 vCPUs (AMD EPYC)."]}